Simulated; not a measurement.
{"formula": "Rb2CO3", "space_group": "P2_1/c", "property": "relaxed structure and ground state", "method": {"name": "revPBE+D3", "program": "dft", "in_general": "The crystal is relaxed with density functional theory in a plane-wave PAW code, using revPBE+D3, with spin. That is revPBE, a GGA functional, with the D3(BJ) correction for dispersion forces. DFT starts from a learned potential's guess (PET-MAD or PET-OMat) where that lies near the starting structure, and from the starting structure too where the guess goes far. A few collinear magnetic orders are tried wherever a moment survives, and the relaxation keeps the starting symmetry unless such an order lowers it. All this is at 0 K, for perfectly ordered crystals, without zero-point energy, spin–orbit coupling or a Hubbard U."}, "structure": {"cell": {"a": 5.969, "b": 10.272, "c": 7.388, "beta": 97.76}, "sites": [["Rb", "4e", 0.2396, 0.2311, 0.4739], ["Rb", "4e", 0.2581, 0.5821, 0.2984], ["C", "4e", 0.2527, 0.5829, 0.7468], ["O", "4e", 0.0888, 0.6356, 0.821], ["O", "4e", 0.2384, 0.0381, 0.1919], ["O", "4e", 0.4318, 0.651, 0.7243]], "relaxed_in": "revPBE+D3", "starting_structure": "a measured one from the Crystallography Open Database", "before_relaxation": {"space_group": "P2_1/c", "cell": {"a": 5.875, "b": 10.129, "c": 7.307, "beta": 97.29}, "sites": [["Rb", "4e", 0.2386, 0.2344, 0.4765], ["Rb", "4e", 0.2568, 0.5824, 0.2965], ["C", "4e", 0.2623, 0.5824, 0.7557], ["O", "4e", 0.1015, 0.6343, 0.8344], ["O", "4e", 0.2449, 0.0373, 0.1994], ["O", "4e", 0.4406, 0.6501, 0.7333]]}}, "values": {"volume_Å3_per_atom": 18.7, "density_g_per_cm3": 3.42, "formation_energy_eV_per_atom": -1.773, "band_gap_eV": 3.79, "least_direct_gap_eV": 3.79, "magnetic_order": "none"}, "measured": ["Measured at an unlisted temperature: a = 5.875 Å, b = 10.129 Å, c = 7.307 Å and β = 97.29° (Chemistry - A European Journal 11, 1119, 2005; COD 1536449). The relaxed volume is 4.1% larger. In the measured cell, the relaxed fractional coordinates put every atom within 0.12 Å of its measured place."], "notes_on_the_results": {"notes": ["Relaxed Rb₂CO₃: space group P2_1/c, 24 atoms in the primitive cell, 18.70 Å³ per atom, 3.42 g/cm³", "Neighbours: Rb1 has 6 O at 2.81 to 3.05 Å [RbO₆ octahedron, angles 82 to 107°]. Rb2 has 9 O at 3.01 to 3.58 Å [1 more O at 4.16 Å]. C has 3 O (1 at 1.30 and 2 at 1.31 Å). O1 has 1 C at 1.30 Å and 5 Rb (4 at 2.81 to 3.09 and 1 at 3.58 Å). O2 has 1 C at 1.31 Å and 5 Rb at 2.87 to 3.18 Å. O3 has 1 C at 1.31 Å and 5 Rb at 2.87 to 3.26 Å. The shortest Rb–C distance is 3.32 Å and Rb–Rb 3.69 Å.", "DFT ends in this structure both from the starting structure and from a learned potential's guess.", "Formation energy: −1.773 eV per atom, from bcc Rb (space group Im-3m), graphite (space group P6_3/mmc) and O₂ molecules.", "Magnetism: no moments survive from a start with parallel spins.", "Band gap (revPBE+D3): 3.79 eV, direct, at Γ."]}, "run_times": {"this_calculation": ["revPBE+D3 single point, 2 runs (24 atoms, 24 k-points, spin-polarised): 39 s each on 4 vCPUs (Intel Xeon).", "revPBE+D3 single point (24 atoms, 90 k-points): 15 s on 16 vCPUs (Intel Xeon).", "revPBE+D3 relaxation (24 atoms, 24 k-points, 7 steps): 21 s on 16 vCPUs (Intel Xeon).", "revPBE+D3 relaxation (24 atoms, 20 k-points, 5 steps): 18 s on 4 vCPUs (Intel Xeon).", "revPBE+D3 single point with band energies (24 atoms, 24 k-points, bands at 80 k-points): 25 s on 16 vCPUs (Intel Xeon).", "revPBE+D3 single point with band energies (24 atoms, 24 k-points, bands at 21 k-points): 12 s on 4 vCPUs (AMD EPYC).", "s-dftd3, D3 dispersion energies at several volumes (24 atoms): 1 s on 4 vCPUs (Intel Xeon).", "Together these used 24 vCPU-minutes."]}}